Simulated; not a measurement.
{"material": "amorphous Sb₄₀Ge₂₅Te₃₅", "nominal_atomic_percent": {"Ge": 25.0, "Sb": 40.0, "Te": 35.0}, "how_its_cells_were_made": "A learned potential (a NEP) cooled 6 melts of about 100 atoms (starting temperature 1200 K) at 0.7 K/ps, under 0.3 GPa, and another, PET-MAD, annealed them. VASP, in r²SCAN+rVV10 without spin, then relaxed each glass's atoms and volume at 0 K. The melts were cooled under a load, which was chosen to bring six trial glasses near their measured densities. So fast a quench leaves more disorder than a real glass has, and the composition may really crystallise or unmix.", "cell": "Number 2 of 6. One cell's values scatter about the glass's.", "atoms_in_the_cell": {"Ge": 25, "Sb": 40, "Te": 35}, "structure": {"method": "A learned potential's quench, last relaxed in r²SCAN+rVV10 by our DFT code.", "cubic_cell_side_angstrom": 14.716, "positions_angstrom": {"Ge": [[13.14, 1.87, 6.73], [7.05, 11.48, 6.86], [3.28, 9.42, 2.74], [6.25, 6.47, 2.36], [2.03, 0.75, 3.42], [14.46, 8.48, 10.2], [3.43, 13.66, 2.55], [0.64, 10.0, 11.89], [8.8, 6.79, 14.15], [10.8, 9.14, 1.48], [1.61, 6.97, 9.73], [5.01, 6.69, 4.52], [14.7, 1.0, 2.09], [12.46, 7.2, 10.84], [11.2, 13.45, 8.19], [3.02, 6.04, 0.88], [2.13, 12.76, 0.59], [0.78, 2.8, 0.58], [5.76, 4.84, 6.05], [9.96, 12.64, 12.07], [2.03, 2.74, 11.17], [9.02, 14.45, 14.35], [5.54, 13.69, 13.95], [12.98, 6.0, 7.26], [9.36, 4.62, 2.48]], "Sb": [[7.53, 13.64, 5.27], [1.52, 14.24, 5.73], [2.57, 6.88, 3.45], [12.58, 2.02, 3.45], [8.78, 7.31, 2.23], [5.96, 2.62, 4.53], [5.82, 5.72, 10.24], [1.39, 6.47, 13.51], [2.8, 10.2, 0.18], [11.19, 13.79, 3.46], [13.47, 9.75, 8.09], [9.06, 11.73, 14.51], [2.62, 1.97, 6.77], [2.58, 7.31, 7.35], [3.29, 10.16, 11.45], [0.24, 8.98, 14.33], [0.41, 3.73, 6.92], [5.81, 9.16, 5.53], [12.67, 8.68, 3.45], [14.37, 12.43, 11.39], [11.74, 5.94, 4.77], [9.79, 4.99, 10.89], [3.07, 3.14, 4.11], [7.86, 12.97, 10.34], [14.37, 11.03, 2.98], [8.06, 5.91, 7.08], [0.54, 4.52, 9.78], [5.29, 1.96, 9.7], [13.27, 4.8, 11.84], [11.14, 3.01, 1.07], [4.18, 4.34, 8.22], [11.12, 10.23, 5.41], [14.11, 4.43, 3.93], [3.03, 10.19, 8.48], [0.08, 8.08, 6.17], [14.42, 13.88, 0.09], [11.55, 2.71, 10.65], [3.45, 7.32, 11.62], [4.06, 12.9, 5.12], [11.41, 8.99, 12.56]], "Te": [[8.98, 10.96, 8.64], [9.68, 3.88, 5.0], [9.34, 11.51, 3.56], [2.68, 0.62, 9.76], [5.23, 7.14, 0.05], [7.82, 3.78, 9.24], [5.83, 10.08, 2.82], [8.42, 4.32, 13.26], [6.58, 7.9, 8.58], [9.36, 0.41, 9.3], [9.17, 1.06, 1.9], [14.1, 4.97, 1.05], [6.46, 11.27, 13.54], [11.24, 0.04, 13.04], [3.32, 3.4, 0.77], [4.36, 3.42, 12.1], [12.58, 11.89, 0.93], [13.46, 0.28, 8.81], [13.17, 12.39, 5.21], [6.89, 3.98, 1.7], [5.69, 14.59, 1.66], [11.78, 11.47, 10.52], [10.09, 0.16, 5.89], [5.74, 0.76, 6.7], [3.12, 13.93, 13.1], [8.55, 8.18, 5.14], [0.76, 12.07, 8.72], [11.35, 3.53, 7.92], [11.17, 7.61, 8.56], [11.48, 6.95, 14.64], [0.17, 1.94, 12.89], [2.43, 10.49, 5.05], [8.69, 8.46, 12.03], [5.05, 12.37, 8.38], [7.16, 0.61, 12.69]]}}, "density": {"method": "The volume that VASP's r²SCAN+rVV10 gave after the learned potential's quench.", "known_error": "It was about 4% under the measured density in 32 chalcogenide glasses and films.", "g_per_cm3": 5.81}, "thermal_conductivity": {"method": "Calculated by the harmonic theory of Allen and Feldman, in r²SCAN+rVV10 without spin, by our plane-wave PAW DFT code. That relaxed the cell's atoms again at its volume, to 0.003 eV/Å, and found its force constants by perturbation theory, at 300 eV and Γ. They were interpolated to 4×4×4 wavevectors. The long-ranged forces of the Born charges are left out in this cell, where the filled and empty levels at that k-point, which may be a defect's, lie within 0.5 eV, and the levels there are smeared by 0.05 eV. A mode's diffusivity sums its couplings to the others by the heat flux, and we gave that sum's delta function a Gaussian's standard deviation of 0.31 meV, which is four spacings of the lower half of the modes. The modes have Bose–Einstein statistics, and the structure is frozen at every temperature. Anharmonicity, the long free paths of sound waves, any electrons' heat and a film's interfaces are left out.", "known_error": "It usually reads low, and it failed its check on changes. For about 35 chalcogenide glasses and films at room temperature, it gave a median of about 0.75 of the measured value, and 0.6 to 1.15 for eight in ten. Most bulk selenides read about 0.7, as did Ge₂Sb₂Te₅, the best-measured film, while one laboratory's films and two Te-rich glasses mostly read high. It followed the changes among bulk Ge–Ga–Se glasses, but among like tellurides it did worse than assuming none. Other temperatures are unchecked, and many such glasses soften or crystallise below 600 K.", "at_300_k_w_per_m_k": 0.153, "along_x_y_and_z_at_300_k_w_per_m_k": [0.147, 0.15, 0.162], "by_temperature_w_per_m_k": {"100 K": 0.143, "150 K": 0.149, "200 K": 0.151, "250 K": 0.152, "300 K": 0.153, "400 K": 0.153, "500 K": 0.154, "600 K": 0.154}}, "run_times": ["r²SCAN+rVV10 relaxation, perturbation theory and Allen–Feldman sums in our DFT code (100 atoms): 1,116 s on 16 vCPUs (AMD EPYC)."]}